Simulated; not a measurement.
{"formula": "Ba8Sr3CaW4O24", "space_group": "P-1", "property": "spin–orbit splittings at the band edges", "method": {"name": "r²SCAN with spin–orbit coupling", "program": "dft", "known_error": "In our tests on 11 semiconductors with no atom heavier than tellurium, r²SCAN's split-off energies were typically 5% under the measured ones (in Carrier and Wei, arXiv:cond-mat/0403409), while its gaps are usually too narrow, and its spin splittings have had only one test against measurement (Sakano et al., arXiv:1205.3005)."}, "notes": ["The bands, and so the gap, were made self-consistent with spin–orbit coupling, with no atom moved.", "The crystal has an inversion, which with time reversal keeps every level twofold, so no band's spins are split.", "But for a few atoms, the crystal's cell is nearly 4 copies of a smaller one. The smaller cell's bands and phonon branches are folded into this one's zone, so a gap may be direct, or a state or mode lie at Γ, only by that folding.", "Coordinates of k are in the reciprocal axes of the conventional cell.", "The remaining notes are on the crystal's structure and ground state.", "In a wide-gap oxide of Ti, V, Nb, Ta, Mo or W, the gap in r²SCAN is typically 0 to 15% below the measured edge of absorption, by our tests."], "structure": {"cell": {"a": 6, "b": 10.43, "c": 10.547, "alpha": 81.01, "beta": 73.25, "gamma": 90.01}, "sites": [["Ba", "2i", 0.0595, 0.6825, 0.8781], ["Ba", "2i", 0.187, 0.0621, 0.6302], ["Ba", "2i", 0.3183, 0.4381, 0.3659], ["Ba", "2i", 0.44, 0.8069, 0.1274], ["Sr", "1a", 0, 0, 0], ["Sr", "2i", 0.2489, 0.7508, 0.501], ["Ca", "1e", 0.5, 0.5, 0], ["W", "2i", 0.1209, 0.3778, 0.7518], ["W", "2i", 0.3769, 0.1275, 0.2473], ["O", "2i", 0.0905, 0.6714, 0.34], ["O", "2i", 0.1341, 0.1755, 0.3942], ["O", "2i", 0.1045, 0.2021, 0.8454], ["O", "2i", 0.1403, 0.553, 0.6604], ["O", "2i", 0.1475, 0.5799, 0.1089], ["O", "2i", 0.1466, 0.0821, 0.1654], ["O", "2i", 0.3258, 0.427, 0.8514], ["O", "2i", 0.3791, 0.9221, 0.8969], ["O", "2i", 0.3551, 0.9519, 0.3435], ["O", "2i", 0.403, 0.3034, 0.149], ["O", "2i", 0.3824, 0.3376, 0.6114], ["O", "2i", 0.3963, 0.827, 0.6678]], "relaxed_in": "r²SCAN", "starting_structure": "a calculated one from the Materials Project"}, "values": {"r²SCAN_gap_without_the_coupling_eV": 3.36, "r²SCAN_gap_with_the_coupling_eV": 3.34, "valence_top_at": "near k = (0.04, 0.08, −0.08)", "conduction_bottom_at": "zone-boundary point k = (0.5, 0.5, 0.5)", "valence_spin_splitting_meV": 0, "valence_spin_splitting_coefficient_α_eV_Å": 0, "conduction_spin_splitting_meV": 0, "conduction_spin_splitting_coefficient_α_eV_Å": 0}, "ground_state": {"method": "r²SCAN", "program": "dft", "energy_above_hull_meV_per_atom": 3, "magnetic_order": "none"}, "notes_on_the_results": {"notes": ["Without the coupling, neither edge is a threefold level that lies clear of the other bands, so no split-off energy is given."]}, "run_times": {"this_property": ["r²SCAN+SOC single point with band energies (40 atoms, 16 k-points, with a search for the band edges over many further k-points): 68 s on 16 vCPUs (AMD EPYC)."]}}